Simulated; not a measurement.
{"formula": "AgAlO2", "space_group": "R-3m", "property": "point defect", "of": {"defect": "Fe on Al's site"}, "method": {"name": "HSE06 supercell at one k-point, with the atoms held where r²SCAN left them after a search in PBEsol, and corrected for its size", "program": "VASP 6.6.1, with our DFT code for the band gap and the permittivities, and pydefect 0.10.1 for the correction", "known_error": "Twelve levels of V to Ni in five semiconductors, none an oxide or halide, lay 0.2 eV too near the valence band on average and up to 0.75."}, "notes": ["Charges from +3 to −3 were calculated, in a supercell of 72 atoms whose images lie 9.5 Å apart. There, at one mean-value k-point, away from Γ, VASP relaxed 30 defect structures with PBEsol, and then, with r²SCAN, the best at each charge that the defect held. A relaxation stops, often at its first step in the second functional, once it is predicted to gain under 4 meV more in the first or 8 meV in the second, and that gain is counted. One that runs out of steps may have up to 50 meV left. The size correction (after Kumagai and Oba) uses a static permittivity of 8.1 to 11.0 by axis.", "Where Fe has a partly filled d or f shell, its levels are less sure, since its structures and spins are r²SCAN's, and a hybrid too can misplace such a shell.", "Only the nearest neighbours are listed, so longer bonds may be left out.", "The remaining notes are on the crystal's structure and ground state.", "r²SCAN puts Cu's and Ag's filled d levels too high, so such a compound's gap is typically 0.8 to 1.5 eV too narrow, and can close."], "caution": "Some of these results are doubtful; see the notes after them.", "values": {"host_band_gap_eV": 2.8, "stable_charges": [0, -1], "transition_levels": [{"charges": "0/-1", "above_valence_band_eV": 2.72, "below_conduction_band_eV": 0.09}]}, "structure": {"cell": {"a": 2.88, "c": 18.39}, "sites": [["Ag", "3a", 0, 0, 0], ["Al", "3b", 0, 0, 0.5], ["O", "6c", 0, 0, 0.1148]], "relaxed_in": "r²SCAN", "starting_structure": "a calculated one from the Materials Cloud three-dimensional crystals database, as copied in the data set Massive Atomic Diversity"}, "ground_state": {"method": "r²SCAN", "program": "our DFT code", "energy_above_hull_meV_per_atom": 0, "magnetic_order": "none"}, "notes_on_the_results": {"notes": ["VASP then ran HSE06 on three of the defect's structures and on the perfect cell, with the atoms held. Those are the states that were stable in r²SCAN or might become so, and the hybrid hasn't tested any other charge. The valence-band top is the perfect cell's highest level, moved by r²SCAN's step from its k-point to the true top, and the gap of 2.8 eV is HSE06's by our DFT code.", "As the Fermi level rises through the gap, the defect's charge goes from 0 to −1. (0/−1) lies 2.72 eV above the valence-band top and 0.09 eV below the conduction-band bottom. No positive state was found to be stable in the gap (though the crossing (+1/0) lies only 0.09 eV inside the valence band).", "Counting from the valence-band top, the study from r²SCAN's energies, in the same gap, has (+1/0) at 0.82 eV; (0/−1) at 2.67 eV.", "At a charge of −1, with four unpaired electrons and 92% of the atoms' spin on one Fe, it has 6 O at 2.04 Å, where Al had 6 O at 1.92 Å. At a charge of 0, with five unpaired electrons and 87% of the atoms' spin on one Fe, it has 6 O at 2.01 Å, where Al had 6 O at 1.92 Å.", "The level (0/−1) lies so near the conduction-band bottom that the charge −1 may not be stable. HSE06 often makes so wide a gap too narrow, by a few tenths of an eV or, in the widest, by over 2 eV, so levels may lie further from one edge or both than is given, and one just inside the true gap may be missed."]}, "run_times": {"this_property": ["Our DFT code, r²SCAN single point (4 atoms, 256 k-points): 3 s on 4 vCPUs (AMD EPYC).", "Our DFT code, HSE06 single point with band energies (4 atoms, 256 k-points, bands at 2 k-points): 15 s on 16 vCPUs (AMD EPYC).", "Our DFT code, r²SCAN single point with band energies (4 atoms, 400 k-points, bands at 4 k-points): 5 s on 4 vCPUs (AMD EPYC).", "Our DFT code, r²SCAN DFPT Γ-point phonons, permittivity and Born charges with their ground state (4 atoms, 256 k-points, 256-point k-mesh for the density and further k-points of its own for the field's response): 12 s on 4 vCPUs (AMD EPYC).", "pydefect, finite-size charge corrections, 34 runs: 2 to 3 s each on 4 vCPUs, summing to 81 s.", "Its runs, timed or not, include those on the perfect crystal, and the semilocal search for the defect's structures."]}}